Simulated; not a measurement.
{"material": "Au₅Sn on ZnO(10-10)", "family": "contacts to zinc oxide and gallium oxide", "design": {"semiconductor": "ZnO", "face": "(10-10)", "contact": "Au5Sn"}, "name": "Au₅Sn on ZnO(10-10)", "semiconductor": "ZnO", "semiconductor_face": "(10-10)", "contact": "Au5Sn", "contact_structure": "relaxed from COD 1510571", "contact_space_group": "R32", "spin": "none, so any magnetic order is left out", "terminating_element": null, "segregated_element": null, "method": "Periodic cells of alternating semiconductor and contact, each with two interfaces and its own orientation of the contact, which takes the strain. The learned potential PET-MAD chose each cell's endings and arrangement. Our DFT code then relaxed all but the semiconductor's middle in r²SCAN (PAW, 480 eV). A barrier joins r²SCAN's Fermi level to the bulk's HSE06 band edges through the electrostatic potential in that middle, with spin–orbit coupling in the valence edge. It and the interface energy are means of the cell's two interfaces. The interface energy is against the bulk semiconductor and the strained contact, whose strain energy is the learned potential's, at the chemical potentials given, which are in the middle of any range that is left free, and against the pure element for any added atoms. That with no reservoir has each cell at the potentials that favour it least, of those that the two crystals allow. A relaxation has settled once its forces are under 0.12 eV/Å and the next step promises under 0.03 eV, or once they are under 0.35 eV/Å and two steps have gained under 0.03 eV.", "check_against_measurements": {"summary": "This method failed its comparison with measurements on such contacts. Against published electron barriers of 28 contacts on ZnO and β-Ga₂O₃, it was 0.57 eV off (root mean square), and 0.28 eV too low on average. The difference between two contacts was 0.75 eV off, which is worse than the 0.25 eV of predicting none, as it makes barriers vary with the metal far more than measured ones do. Compounds and interface energies are unchecked. That comparison came before the search was made to favour stoichiometric faces, and a rerun of most of its cases was still worse than predicting none. The calculated gaps of ZnO and β-Ga₂O₃ are only 2.50 and 4.19 eV, against a measured 3.35 (as quoted in Allen's thesis, University of Canterbury, 2008) and 4.88 (as quoted by Mock et al., Physical Review B 96, 245205, 2017), so hole barriers are probably too low. So these values are this method's, and aren't known to be a real contact's.", "properties": {}}, "notes": ["every interface is clean and at 0 K; the search lets the outer 3 to 4 Å of each crystal mix, which for a reactive metal can take up most or all of the contact, as that may be only 11 Å thick", "the search is short and can miss the lowest arrangement, and the barriers have no image lowering or band bending", "the k-mesh is shifted to leave out the zone's centre, so states at a band's very edge aren't sampled; a negative barrier means that the Fermi level lies in the band, and its size is rough", "VASP supplied the band edges' small steps from the k-mesh to the true extrema, and the spin–orbit shift", "in choosing the cells, any more or less O than a stoichiometric face has was priced at whichever end of the semiconductor's range of chemical potentials favours it least"], "caution": "Some of these results are doubtful; see the notes after them.", "electron_barrier_eV": -0.0, "hole_barrier_eV": 2.5, "hse06_band_gap_eV": 2.5, "interface_energy_J_per_m2": 0.46, "interface_energy_with_no_reservoir_J_per_m2": 0.51, "values_are": "means over the cells", "cells_without_a_result": 0, "barrier_standard_error_eV": 0.19, "barrier_standard_error_is": "from the 0.27 eV by which such a contact's cells usually scatter", "chemical_potentials_against_the_elements_eV": {"Zn": -1.64, "O": -1.64, "Au": -0.02, "Sn": -0.09}, "cells": [{"contact_face": "(10-11)", "contact_strains_percent": [2.0, -4.2], "area_angstrom2": 50.8, "formula": "Au28O48Sn10Zn48", "electron_barrier_eV": -0.03, "hole_barrier_eV": 2.53, "interface_energy_J_per_m2": 0.38, "k_mesh": [6, 4, 1], "largest_force_eV_per_angstrom": 0.034, "relaxation_settled": true, "thickest_mixed_layer_angstrom": 0.0, "contact_atoms": 38, "contact_atoms_over_3.6_angstrom_from_the_semiconductors": 26, "structure_from_the_learned_potential": {"lattice_angstrom": [[0.0, 5.226, 0.0], [-9.716, 0.0, 0.0], [-0.658, 0.034, 37.293]], "species": ["Au", "Au", "Au", "Au", "Au", "Au", "Au", "Sn", "Sn", "Sn", "Zn", "O", "O", "Zn", "O", "Zn", "O", "Zn", "O", "Zn", "O", "Zn", "O", "Zn", "O", "Zn", "O", "Zn", "O", "O", "O", "Zn", "Zn", "Zn", "Zn", "O", "Zn", "O", "Zn", "O", "Zn", "O", "Zn", "O", "Zn", "O", "Zn", "O", "Zn", "O", "Zn", "O", "Zn", "O", "Zn", "O", "Zn", "O", "Zn", "O", "Zn", "O", "Zn", "O", "Zn", "O", "Zn", "O", "Zn", "O", "Zn", "O", "Zn", "O", "Zn", "O", "Zn", "O", "Zn", "O", "Zn", "O", "Zn", "Zn", "Zn", "O", "O", "O", "Zn", "Zn", "O", "O", "O", "Zn", "Zn", "O", "Zn", "O", "Zn", "O", "O", "Zn", "O", "Zn", "O", "Zn", "Sn", "Sn", "Au", "Au", "Sn", "Au", "Au", "Au", "Au", "Au", "Au", "Au", "Sn", "Sn", "Au", "Au", "Au", "Au", "Au", "Au", "Au", "Au", "Au", "Au", "Sn", "Sn", "Au", "Au"], "cartesian_positions_angstrom": [[-0.655, 4.613, -15.25], [-5.543, 1.939, -15.237], [-8.114, 1.137, -14.34], [-3.2, 3.587, -14.318], [-3.22, 0.531, -12.537], [-10.03, 0.169, -12.536], [-6.075, 0.169, -12.629], [-1.438, 2.715, -12.351], [-4.994, 2.737, -12.394], [-8.058, 3.389, -12.619], [-1.642, 5.227, -10.288], [-1.636, 3.197, -10.263], [-4.838, 3.196, -10.274], [-4.841, 5.217, -10.306], [-8.094, 3.238, -10.318], [-8.134, 0.011, -10.27], [-3.246, 0.576, -9.299], [-3.243, 2.553, -9.298], [-0.012, 0.626, -9.31], [0.028, 2.603, -9.331], [-6.491, 0.608, -9.37], [-6.5, 2.593, -9.351], [-3.239, 3.213, -7.466], [-3.243, 5.19, -7.411], [0.002, 3.23, -7.483], [-0.002, 5.209, -7.426], [-6.477, 3.228, -7.503], [-6.482, 5.209, -7.463], [-4.872, 0.617, -6.544], [-8.091, 0.624, -6.545], [-1.621, 0.619, -6.529], [-4.87, 2.598, -6.528], [-8.091, 2.606, -6.531], [-1.612, 2.597, -6.523], [-4.86, 0.002, -4.652], [-4.859, 3.248, -4.682], [-1.619, -0.0, -4.644], [-1.618, 3.247, -4.678], [-8.096, 0.005, -4.655], [-8.096, 3.249, -4.684], [-6.478, 2.62, -3.74], [-6.478, 0.64, -3.74], [-3.239, 2.62, -3.74], [-3.239, 0.64, -3.74], [0.0, 2.62, -3.74], [0.0, 0.64, -3.74], [-3.239, 0.008, -1.87], [-3.239, 3.253, -1.87], [0.0, 0.008, -1.87], [0.0, 3.253, -1.87], [-6.478, 0.008, -1.87], [-6.478, 3.253, -1.87], [-4.858, 2.62, -0.935], [-4.858, 0.64, -0.935], [-1.619, 2.62, -0.935], [-1.619, 0.64, -0.935], [-8.097, 2.62, -0.935], [-8.097, 0.64, -0.935], [-1.619, 0.008, 0.935], [-1.619, 3.253, 0.935], [-8.097, 0.008, 0.935], [-8.097, 3.253, 0.935], [-4.858, 0.008, 0.935], [-4.858, 3.253, 0.935], [-3.239, 2.62, 1.87], [-3.239, 0.64, 1.87], [0.0, 2.62, 1.87], [0.0, 0.64, 1.87], [-6.478, 2.62, 1.87], [-6.478, 0.64, 1.87], [0.0, 0.008, 3.74], [0.0, 3.253, 3.74], [-6.478, 0.008, 3.74], [-6.478, 3.253, 3.74], [-3.239, 0.008, 3.74], [-3.239, 3.253, 3.74], [-1.621, 2.619, 4.655], [-1.62, 0.638, 4.683], [-8.097, 2.615, 4.645], [-8.098, 0.636, 4.677], [-4.856, 2.617, 4.654], [-4.858, 0.636, 4.682], [-8.105, 5.215, 6.524], [-4.849, 5.215, 6.528], [-1.628, 5.223, 6.531], [-8.093, 3.237, 6.529], [-1.629, 3.242, 6.544], [-4.845, 3.235, 6.544], [-9.715, 2.604, 7.422], [-6.474, 2.584, 7.416], [-6.479, 0.606, 7.469], [-0.004, 0.626, 7.48], [-3.241, 0.621, 7.502], [-3.236, 2.603, 7.466], [-6.478, 5.174, 9.302], [-9.705, 3.248, 9.304], [-0.033, 5.225, 9.328], [-6.471, 3.196, 9.305], [-3.226, 5.214, 9.351], [-3.227, 3.229, 9.372], [-8.087, 0.595, 10.26], [-1.581, 2.637, 10.265], [-4.884, 0.592, 10.277], [-8.081, 2.623, 10.285], [-1.628, 0.637, 10.311], [-4.876, 2.612, 10.308], [-8.28, 0.121, 12.349], [-4.724, 0.134, 12.398], [-9.423, 2.805, 12.522], [-6.504, 3.163, 12.53], [-1.659, 0.785, 12.598], [-3.646, 2.79, 12.634], [-6.52, 1.004, 14.317], [-1.612, 3.771, 14.346], [-4.177, 4.57, 15.241], [-9.063, 2.027, 15.237], [-6.822, 3.688, 15.56], [-2.004, 1.195, 15.655], [-4.621, 1.948, 16.395], [-9.479, 4.608, 16.388], [-7.235, 0.996, 17.192], [-2.38, 3.645, 17.271], [-0.188, 1.96, 18.048], [-5.036, 4.576, 18.069], [-7.617, 3.597, 18.589], [-2.757, 0.982, 18.699], [-0.469, 4.574, 19.238], [-5.341, 1.963, 19.226], [-7.997, 1.039, 20.02], [-3.146, 3.609, 20.096], [-5.752, 4.578, 20.897], [-0.894, 2.004, 20.896], [-8.37, 3.82, 21.634], [-3.556, 1.081, 21.728]]}, "structure_relaxed_in_r2scan": {"lattice_angstrom": [[0.0, 5.226, 0.0], [-9.716, 0.0, 0.0], [-0.601, 0.001, 37.291]], "species": ["Au", "Au", "Au", "Au", "Au", "Au", "Au", "Sn", "Sn", "Sn", "Zn", "O", "O", "Zn", "O", "Zn", "O", "Zn", "O", "Zn", "O", "Zn", "O", "Zn", "O", "Zn", "O", "Zn", "O", "O", "O", "Zn", "Zn", "Zn", "Zn", "O", "Zn", "O", "Zn", "O", "Zn", "O", "Zn", "O", "Zn", "O", "Zn", "O", "Zn", "O", "Zn", "O", "Zn", "O", "Zn", "O", "Zn", "O", "Zn", "O", "Zn", "O", "Zn", "O", "Zn", "O", "Zn", "O", "Zn", "O", "Zn", "O", "Zn", "O", "Zn", "O", "Zn", "O", "Zn", "O", "Zn", "O", "Zn", "Zn", "Zn", "O", "O", "O", "Zn", "Zn", "O", "O", "O", "Zn", "Zn", "O", "Zn", "O", "Zn", "O", "O", "Zn", "O", "Zn", "O", "Zn", "Sn", "Sn", "Au", "Au", "Sn", "Au", "Au", "Au", "Au", "Au", "Au", "Au", "Sn", "Sn", "Au", "Au", "Au", "Au", "Au", "Au", "Au", "Au", "Au", "Au", "Sn", "Sn", "Au", "Au"], "cartesian_positions_angstrom": [[-0.706, 4.64, -15.258], [-5.567, 2.011, -15.252], [-8.106, 1.106, -14.378], [-3.221, 3.632, -14.336], [-3.216, 0.542, -12.494], [-10.026, 0.182, -12.541], [-6.057, 0.165, -12.605], [-1.432, 2.749, -12.376], [-4.998, 2.753, -12.411], [-8.062, 3.354, -12.636], [-1.638, 5.246, -10.297], [-1.632, 3.212, -10.274], [-4.832, 3.215, -10.27], [-4.816, 5.234, -10.303], [-8.092, 3.252, -10.305], [-8.13, 0.021, -10.293], [-3.234, 0.588, -9.273], [-3.236, 2.564, -9.316], [-0.005, 0.63, -9.306], [0.03, 2.61, -9.349], [-6.485, 0.616, -9.37], [-6.493, 2.604, -9.367], [-3.236, 3.213, -7.461], [-3.238, 5.188, -7.416], [0.002, 3.231, -7.479], [0.001, 5.211, -7.445], [-6.476, 3.229, -7.495], [-6.48, 5.211, -7.487], [-4.873, 0.616, -6.536], [-8.087, 0.625, -6.54], [-1.614, 0.618, -6.519], [-4.868, 2.596, -6.539], [-8.091, 2.605, -6.543], [-1.61, 2.595, -6.533], [-4.861, -0.0, -4.662], [-4.859, 3.245, -4.676], [-1.618, -0.003, -4.652], [-1.619, 3.245, -4.672], [-8.095, 0.003, -4.667], [-8.097, 3.247, -4.678], [-6.478, 2.62, -3.74], [-6.478, 0.64, -3.74], [-3.239, 2.62, -3.74], [-3.239, 0.64, -3.74], [0.0, 2.62, -3.74], [0.0, 0.64, -3.74], [-3.239, 0.008, -1.87], [-3.239, 3.253, -1.87], [0.0, 0.008, -1.87], [0.0, 3.253, -1.87], [-6.478, 0.008, -1.87], [-6.478, 3.253, -1.87], [-4.858, 2.62, -0.935], [-4.858, 0.64, -0.935], [-1.619, 2.62, -0.935], [-1.619, 0.64, -0.935], [-8.097, 2.62, -0.935], [-8.097, 0.64, -0.935], [-1.619, 0.008, 0.935], [-1.619, 3.253, 0.935], [-8.097, 0.008, 0.935], [-8.097, 3.253, 0.935], [-4.858, 0.008, 0.935], [-4.858, 3.253, 0.935], [-3.239, 2.62, 1.87], [-3.239, 0.64, 1.87], [0.0, 2.62, 1.87], [0.0, 0.64, 1.87], [-6.478, 2.62, 1.87], [-6.478, 0.64, 1.87], [0.0, 0.008, 3.74], [0.0, 3.253, 3.74], [-6.478, 0.008, 3.74], [-6.478, 3.253, 3.74], [-3.239, 0.008, 3.74], [-3.239, 3.253, 3.74], [-1.621, 2.617, 4.667], [-1.62, 0.636, 4.677], [-8.098, 2.611, 4.652], [-8.098, 0.633, 4.67], [-4.855, 2.614, 4.663], [-4.858, 0.634, 4.675], [-8.107, 5.212, 6.533], [-4.85, 5.213, 6.539], [-1.627, 5.222, 6.543], [-8.101, 3.235, 6.517], [-1.631, 3.242, 6.539], [-4.843, 3.233, 6.536], [-9.718, 2.604, 7.442], [-6.479, 2.581, 7.416], [-6.481, 0.605, 7.461], [-0.003, 0.625, 7.476], [-3.242, 0.621, 7.495], [-3.237, 2.603, 7.49], [-6.484, 5.184, 9.317], [-9.711, 3.252, 9.301], [-0.033, 5.231, 9.346], [-6.483, 3.208, 9.274], [-3.228, 5.222, 9.367], [-3.232, 3.235, 9.373], [-8.089, 0.609, 10.273], [-1.584, 2.642, 10.292], [-4.888, 0.609, 10.27], [-8.081, 2.643, 10.296], [-1.627, 0.646, 10.304], [-4.902, 2.628, 10.303], [-8.294, 0.145, 12.373], [-4.728, 0.147, 12.412], [-9.424, 2.805, 12.533], [-6.512, 3.164, 12.493], [-1.664, 0.747, 12.63], [-3.674, 2.782, 12.612], [-6.516, 1.029, 14.335], [-1.629, 3.727, 14.379], [-4.176, 4.626, 15.251], [-9.037, 2.032, 15.251], [-6.811, 3.705, 15.594], [-1.959, 1.179, 15.663], [-4.58, 2.006, 16.354], [-9.446, 4.604, 16.384], [-7.199, 1.023, 17.193], [-2.372, 3.649, 17.287], [-0.172, 1.959, 18.054], [-5.04, 4.586, 18.084], [-7.61, 3.598, 18.611], [-2.748, 0.986, 18.678], [-0.469, 4.572, 19.231], [-5.318, 1.974, 19.205], [-7.986, 1.038, 20.004], [-3.158, 3.635, 20.096], [-5.773, 4.621, 20.938], [-0.907, 1.989, 20.907], [-8.39, 3.788, 21.626], [-3.537, 1.085, 21.696]]}}, {"contact_face": "(10-11)", "contact_strains_percent": [2.0, -4.2], "area_angstrom2": 50.8, "formula": "Au30O48Sn9Zn48", "electron_barrier_eV": 0.02, "hole_barrier_eV": 2.47, "interface_energy_J_per_m2": 0.53, "rough_electron_barriers_at_the_semiconductors_upper_and_lower_faces_from_the_field_in_its_middle_eV": [0.19, -0.14], "k_mesh": [6, 4, 1], "largest_force_eV_per_angstrom": 0.061, "relaxation_settled": true, "thickest_mixed_layer_angstrom": 0.0, "contact_atoms": 39, "contact_atoms_over_3.6_angstrom_from_the_semiconductors": 27, "structure_from_the_learned_potential": {"lattice_angstrom": [[0.0, 5.226, 0.0], [-9.716, 0.0, 0.0], [-1.27, -2.699, 37.692]], "species": ["Au", "Au", "Au", "Au", "Au", "Au", "Au", "Au", "Sn", "Sn", "Sn", "Zn", "O", "Zn", "O", "Zn", "O", "O", "O", "Zn", "O", "Zn", "Zn", "O", "Zn", "Zn", "O", "O", "Zn", "O", "O", "O", "Zn", "Zn", "Zn", "Zn", "O", "Zn", "O", "Zn", "O", "Zn", "O", "Zn", "O", "Zn", "O", "Zn", "O", "Zn", "O", "Zn", "O", "Zn", "O", "Zn", "O", "Zn", "O", "Zn", "O", "Zn", "O", "Zn", "O", "Zn", "O", "Zn", "O", "Zn", "O", "Zn", "O", "Zn", "O", "Zn", "O", "Zn", "O", "Zn", "O", "Zn", "O", "Zn", "Zn", "Zn", "O", "O", "O", "O", "Zn", "O", "Zn", "O", "Zn", "Zn", "O", "Zn", "Zn", "O", "O", "O", "O", "Zn", "O", "Zn", "Zn", "Sn", "Sn", "Au", "Au", "Au", "Au", "Au", "Au", "Au", "Au", "Au", "Au", "Sn", "Sn", "Au", "Au", "Au", "Au", "Au", "Au", "Au", "Au", "Au", "Au", "Sn", "Sn", "Au", "Au"], "cartesian_positions_angstrom": [[-2.522, 2.783, -15.451], [-7.364, -0.066, -15.222], [-5.063, 1.572, -15.27], [-9.604, 3.537, -14.506], [-4.636, 4.281, -14.131], [-9.554, 0.606, -12.606], [-2.664, 0.405, -12.625], [-6.674, 5.473, -12.525], [-1.703, 3.01, -12.46], [-7.888, 2.886, -12.377], [-4.778, 2.256, -12.341], [-8.113, 5.262, -10.296], [-8.099, 3.23, -10.258], [-4.913, 5.172, -10.374], [-1.6, 3.231, -10.279], [-1.601, 0.022, -10.269], [-4.848, 3.181, -10.319], [-9.718, 0.61, -9.302], [-3.284, 0.584, -9.386], [-9.716, 2.587, -9.316], [-6.48, 0.603, -9.313], [-3.234, 2.57, -9.335], [-6.462, 2.578, -9.307], [-9.716, 3.224, -7.471], [-9.719, 5.2, -7.416], [-3.254, 5.203, -7.475], [-3.238, 3.22, -7.498], [-6.473, 3.225, -7.474], [-6.477, 5.204, -7.432], [-1.64, 0.616, -6.551], [-4.853, 0.619, -6.541], [-8.097, 0.62, -6.532], [-4.851, 2.598, -6.526], [-1.626, 2.598, -6.528], [-8.094, 2.599, -6.523], [-4.857, 0.003, -4.652], [-4.857, 3.248, -4.682], [-1.622, 0.004, -4.656], [-1.62, 3.248, -4.684], [-8.096, 0.001, -4.645], [-8.096, 3.248, -4.679], [-6.478, 2.62, -3.74], [-6.478, 0.64, -3.74], [-3.239, 2.62, -3.74], [-3.239, 0.64, -3.74], [0.0, 2.62, -3.74], [0.0, 0.64, -3.74], [-3.239, 0.008, -1.87], [-3.239, 3.253, -1.87], [0.0, 0.008, -1.87], [0.0, 3.253, -1.87], [-6.478, 0.008, -1.87], [-6.478, 3.253, -1.87], [-4.858, 2.62, -0.935], [-4.858, 0.64, -0.935], [-1.619, 2.62, -0.935], [-1.619, 0.64, -0.935], [-8.097, 2.62, -0.935], [-8.097, 0.64, -0.935], [-1.619, 0.008, 0.935], [-1.619, 3.253, 0.935], [-8.097, 0.008, 0.935], [-8.097, 3.253, 0.935], [-4.858, 0.008, 0.935], [-4.858, 3.253, 0.935], [-3.239, 2.62, 1.87], [-3.239, 0.64, 1.87], [0.0, 2.62, 1.87], [0.0, 0.64, 1.87], [-6.478, 2.62, 1.87], [-6.478, 0.64, 1.87], [0.0, 0.008, 3.74], [0.0, 3.253, 3.74], [-6.478, 0.008, 3.74], [-6.478, 3.253, 3.74], [-3.239, 0.008, 3.74], [-3.239, 3.253, 3.74], [-1.618, 2.617, 4.654], [-1.622, 0.638, 4.677], [-8.097, 2.622, 4.662], [-8.097, 0.641, 4.674], [-4.86, 2.617, 4.653], [-4.856, 0.638, 4.675], [-4.85, 5.22, 6.527], [-8.099, 5.232, 6.529], [-1.628, 5.22, 6.528], [-4.859, 3.241, 6.536], [-8.098, 3.25, 6.545], [-1.616, 3.239, 6.539], [-6.465, 0.632, 7.456], [-6.479, 2.61, 7.452], [-0.014, 0.63, 7.461], [-3.24, 2.593, 7.419], [-3.239, 0.617, 7.502], [-9.713, 2.608, 7.456], [-6.507, 5.226, 9.309], [-6.474, 3.249, 9.341], [-9.694, 5.222, 9.316], [-3.237, 5.213, 9.358], [-3.242, 3.233, 9.304], [-9.718, 3.244, 9.348], [-8.099, 0.654, 10.171], [-1.616, 0.624, 10.296], [-4.838, 2.656, 10.284], [-4.865, 0.628, 10.289], [-8.092, 2.598, 10.272], [-1.645, 2.641, 10.264], [-1.221, 0.318, 12.404], [-5.227, 0.298, 12.371], [-6.007, 2.95, 12.597], [-0.484, 2.964, 12.565], [-3.237, 3.325, 12.575], [-8.1, 1.093, 12.593], [-3.207, 0.846, 14.21], [-8.119, 3.927, 14.039], [-5.338, 2.494, 15.322], [-0.563, -0.12, 15.42], [-7.885, 1.327, 15.31], [-2.679, 3.342, 15.525], [-0.228, 2.578, 16.804], [-4.867, -0.082, 16.411], [-7.38, 3.914, 16.728], [-2.367, 0.832, 17.368], [-4.494, 2.666, 18.079], [-9.449, -0.112, 18.383], [-6.984, 1.247, 18.008], [-2.046, 3.614, 18.995], [-4.395, 0.074, 19.298], [-9.221, 2.464, 19.63], [-6.775, 3.807, 19.494], [-1.814, 1.0, 20.313], [-8.98, -0.225, 21.234], [-4.126, 2.73, 21.004], [-6.583, 1.242, 20.811], [-1.616, 3.431, 22.138]]}, "structure_relaxed_in_r2scan": {"lattice_angstrom": [[0.0, 5.226, 0.0], [-9.716, 0.0, 0.0], [-1.254, -2.745, 37.705]], "species": ["Au", "Au", "Au", "Au", "Au", "Au", "Au", "Au", "Sn", "Sn", "Sn", "Zn", "O", "Zn", "O", "Zn", "O", "O", "O", "Zn", "O", "Zn", "Zn", "O", "Zn", "Zn", "O", "O", "Zn", "O", "O", "O", "Zn", "Zn", "Zn", "Zn", "O", "Zn", "O", "Zn", "O", "Zn", "O", "Zn", "O", "Zn", "O", "Zn", "O", "Zn", "O", "Zn", "O", "Zn", "O", "Zn", "O", "Zn", "O", "Zn", "O", "Zn", "O", "Zn", "O", "Zn", "O", "Zn", "O", "Zn", "O", "Zn", "O", "Zn", "O", "Zn", "O", "Zn", "O", "Zn", "O", "Zn", "O", "Zn", "Zn", "Zn", "O", "O", "O", "O", "Zn", "O", "Zn", "O", "Zn", "Zn", "O", "Zn", "Zn", "O", "O", "O", "O", "Zn", "O", "Zn", "Zn", "Sn", "Sn", "Au", "Au", "Au", "Au", "Au", "Au", "Au", "Au", "Au", "Au", "Sn", "Sn", "Au", "Au", "Au", "Au", "Au", "Au", "Au", "Au", "Au", "Au", "Sn", "Sn", "Au", "Au"], "cartesian_positions_angstrom": [[-2.475, 2.831, -15.44], [-7.333, -0.042, -15.39], [-5.022, 1.61, -15.266], [-9.603, 3.624, -14.509], [-4.733, 4.293, -14.143], [-9.667, 0.6, -12.512], [-2.759, 0.32, -12.55], [-6.829, 5.503, -12.596], [-1.724, 2.946, -12.467], [-7.933, 2.897, -12.401], [-4.813, 2.249, -12.352], [-8.103, 5.284, -10.304], [-8.092, 3.245, -10.276], [-4.864, 5.22, -10.407], [-1.591, 3.248, -10.275], [-1.568, 0.037, -10.253], [-4.85, 3.242, -10.32], [-9.691, 0.621, -9.269], [-3.252, 0.615, -9.363], [-9.705, 2.598, -9.328], [-6.454, 0.619, -9.339], [-3.234, 2.603, -9.354], [-6.448, 2.601, -9.334], [-9.711, 3.226, -7.466], [-9.708, 5.202, -7.411], [-3.246, 5.216, -7.485], [-3.235, 3.232, -7.493], [-6.472, 3.234, -7.48], [-6.467, 5.216, -7.47], [-1.632, 0.621, -6.538], [-4.851, 0.626, -6.538], [-8.078, 0.623, -6.526], [-4.85, 2.604, -6.539], [-1.623, 2.601, -6.539], [-8.086, 2.6, -6.533], [-4.858, 0.004, -4.666], [-4.858, 3.248, -4.678], [-1.623, 0.002, -4.662], [-1.62, 3.247, -4.678], [-8.094, -0.0, -4.655], [-8.096, 3.247, -4.674], [-6.478, 2.62, -3.74], [-6.478, 0.64, -3.74], [-3.239, 2.62, -3.74], [-3.239, 0.64, -3.74], [0.0, 2.62, -3.74], [0.0, 0.64, -3.74], [-3.239, 0.008, -1.87], [-3.239, 3.253, -1.87], [0.0, 0.008, -1.87], [0.0, 3.253, -1.87], [-6.478, 0.008, -1.87], [-6.478, 3.253, -1.87], [-4.858, 2.62, -0.935], [-4.858, 0.64, -0.935], [-1.619, 2.62, -0.935], [-1.619, 0.64, -0.935], [-8.097, 2.62, -0.935], [-8.097, 0.64, -0.935], [-1.619, 0.008, 0.935], [-1.619, 3.253, 0.935], [-8.097, 0.008, 0.935], [-8.097, 3.253, 0.935], [-4.858, 0.008, 0.935], [-4.858, 3.253, 0.935], [-3.239, 2.62, 1.87], [-3.239, 0.64, 1.87], [0.0, 2.62, 1.87], [0.0, 0.64, 1.87], [-6.478, 2.62, 1.87], [-6.478, 0.64, 1.87], [0.0, 0.008, 3.74], [0.0, 3.253, 3.74], [-6.478, 0.008, 3.74], [-6.478, 3.253, 3.74], [-3.239, 0.008, 3.74], [-3.239, 3.253, 3.74], [-1.618, 2.616, 4.665], [-1.624, 0.637, 4.666], [-8.096, 2.622, 4.677], [-8.097, 0.642, 4.664], [-4.861, 2.616, 4.665], [-4.855, 0.637, 4.666], [-4.859, 5.221, 6.53], [-8.108, 5.234, 6.534], [-1.647, 5.221, 6.532], [-4.879, 3.243, 6.532], [-8.106, 3.252, 6.547], [-1.634, 3.242, 6.533], [-6.472, 0.638, 7.44], [-6.49, 2.614, 7.487], [-0.029, 0.638, 7.432], [-3.258, 2.597, 7.433], [-3.254, 0.62, 7.501], [-9.729, 2.613, 7.47], [-6.529, 5.233, 9.306], [-6.5, 3.253, 9.365], [-9.724, 5.235, 9.301], [-3.278, 5.228, 9.377], [-3.284, 3.248, 9.293], [-9.758, 3.256, 9.341], [-8.127, 0.672, 10.123], [-1.64, 0.649, 10.276], [-4.861, 2.686, 10.336], [-4.91, 0.652, 10.303], [-8.138, 2.6, 10.29], [-1.692, 2.671, 10.279], [-1.212, 0.26, 12.359], [-5.346, 0.291, 12.372], [-6.05, 2.945, 12.67], [-0.534, 2.904, 12.58], [-3.29, 3.409, 12.528], [-8.138, 1.1, 12.652], [-3.254, 0.84, 14.052], [-8.192, 3.909, 14.1], [-5.261, 2.362, 15.424], [-0.643, 0.002, 15.416], [-7.841, 1.278, 15.409], [-2.582, 3.245, 15.402], [-0.174, 2.696, 16.668], [-4.633, -0.202, 16.363], [-7.209, 3.943, 16.709], [-2.272, 1.003, 17.489], [-4.443, 2.712, 18.189], [-9.37, -0.166, 18.329], [-6.879, 1.247, 18.021], [-2.009, 3.73, 19.112], [-4.368, 0.116, 19.265], [-9.204, 2.418, 19.447], [-6.762, 3.803, 19.516], [-1.774, 1.085, 20.373], [-8.949, -0.216, 21.171], [-4.067, 2.734, 21.109], [-6.508, 1.213, 20.8], [-1.514, 3.477, 22.159]]}}], "notes_on_the_results": {"notes": ["at electron barriers under 0.37 eV the Fermi level is inside r²SCAN's own conduction band, whose electrons may hold the barrier up", "the search could add or remove atoms at the chemical potentials given, as if from a reservoir, and the interface energy includes what that gained; had the two crystals been their only source, with pure elements left over, the same cells would give 0.51 J/m², or less if those elements reacted in turn"]}, "run_times": ["structure search with the learned potential PET-MAD, 2 runs (134 to 135 atoms): 521 to 629 s each on 16 vCPUs (AMD EPYC).", "r²SCAN relaxation in our DFT code, 2 runs (134 to 135 atoms): 146 to 214 s each on 16 vCPUs (AMD EPYC).", "r²SCAN single point in our DFT code (134 atoms): 1,622 s on 16 vCPUs (AMD EPYC).", "r²SCAN single point in our DFT code (135 atoms): 259 s on 16 vCPUs (Intel Xeon)."]}